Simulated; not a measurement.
{"formula": "Cs2VTe3", "space_group": "Cmcm", "property": "electric field gradients and quadrupole couplings", "method": {"name": "r²SCAN+rVV10", "program": "dft", "known_error": "In our tests on 74 crystals, none a known magnet or with a U, 83 quadrupole couplings lay typically 10% from the measured ones, but small ones can be far off, and in four salts with nearly degenerate d orbitals Fe's Mössbauer splittings were mostly 1.6 to 3 times too large."}, "notes": ["The gradients are for atoms at rest. Vzz is the tensor's principal value of largest size. A coupling is the size of eQVzz/h, for the isotope's tabulated quadrupole moment Q (Stone, IAEA, INDC(NDS)-0833, 2021). A site's number counts its element's sites in the structure's order.", "Spin–orbit coupling is left out, which can move the gradients at and beside Te. In our tests it moved some heavy elements' by next to nothing, and Bi's in Bi₂Se₃ by over half.", "The gradients are those of the magnetic state, whose order, uneven filling of the orbitals or slight distortion can give a site a gradient or an asymmetry that the structure's symmetry forbids. Where it makes a site's atoms differ, the largest is given. An NQR line leaves out the hyperfine field of that order, which would split it.", "The remaining notes are on the crystal's structure and ground state.", "Without a U, the gap in r²SCAN+rVV10 of a compound with moments on an open d shell can be several times too narrow.", "r²SCAN+rVV10 can choose the wrong magnetic order, or give one to a crystal that really has none."], "caution": "Some of these results are doubtful; see the notes after them.", "values": {"sites": {"Cs": {"Vzz_1e21_V_per_m2": 6.29, "asymmetry": 0.67, "isotope": "133Cs", "quadrupole_coupling_size_MHz": 0.522, "highest_NQR_line_MHz": 0.107}, "V": {"Vzz_1e21_V_per_m2": 7.65, "asymmetry": 0.02, "Vzz_axis": "along b (towards a neighbouring Te)", "isotope": "51V", "quadrupole_coupling_size_MHz": 9.62, "highest_NQR_line_MHz": 2.06}, "Te1": {"Vzz_1e21_V_per_m2": -1.79, "asymmetry": 0.01}, "Te2": {"Vzz_1e21_V_per_m2": 12.4, "asymmetry": 0.87}}}, "structure": {"cell": {"a": 13.196, "b": 10.11, "c": 7.327}, "sites": [["Cs", "8g", 0.1526, 0.1709, 0.25], ["V", "4c", 0, 0.5862, 0.25], ["Te", "4c", 0, 0.8361, 0.25], ["Te", "8e", 0.3664, 0, 0]], "relaxed_in": "r²SCAN+rVV10", "starting_structure": "a calculated one from the Open Quantum Materials Database"}, "ground_state": {"method": "r²SCAN+rVV10", "program": "dft", "energy_above_hull_meV_per_atom": 14, "magnetic_order": "antiferromagnetic", "kind_of_order_is_decided_in_this_method": false}, "notes_on_the_results": {"notes": ["By Löwdin's projections, V's d orbitals hold 3.77 electrons, and dxy + dx²−y² − (dxz + dyz)/2 − dz² is +0.47, with z along the axis of Vzz. These counts move charge from anions to cations, so they compare only between sites with like neighbours, and to about 0.03 electron. A positive imbalance makes Vzz more positive, but uneven p orbitals, which aren't counted, often outweigh it.", "Where the asymmetry is near 1, Vzz's sign and axis say little.", "The remaining notes are on the crystal's structure and ground state.", "The magnetic order is undecided, since the lowest states are too close to rank with confidence.", "The gap depends on the order: in r²SCAN+rVV10 and on the same k-points, another state, with a net moment of 1.0 μB per formula unit, has a gap that is 0.05 eV narrower.", "The ground state's band edges weren't searched for again with spin–orbit coupling, so its gap with that may be too wide."]}, "run_times": {"this_property": ["r²SCAN+rVV10 single point with electric field gradients (24 atoms, 48 k-points, spin-polarised): 1.8 min on 16 vCPUs (Intel Xeon).", "r²SCAN+rVV10 single point (24 atoms, 48 k-points, spin-polarised): 2.5 min on 16 vCPUs (AMD EPYC).", "Together these used 68 vCPU-minutes."]}}